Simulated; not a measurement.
{"formula": "Si2Te3S", "space_group": "Cm", "property": "refractive index and optical absorption", "method": {"name": "r²SCAN+rVV10 by independent particles, moved to HSE06's gap, without excitons, local fields, phonons or spin–orbit coupling", "program": "dft", "known_error": "In our tests on 54 crystals with direct gaps over 1.2 eV, it missed the refractive index measured below the gap by 3% on average, while Abbe numbers were about a quarter too high, and absorption near the edge was often only half the measured."}, "notes": ["Local fields would lower the index and the absorption most for light polarised perpendicular to its chains. If p, d or f levels of Te form a band edge, spin–orbit coupling mixes them, which can brighten a weak or forbidden transition, though not one that parity forbids, and can shrink the spread between polarisations.", "The onsets share the error of HSE06's gap. In our tests on 150 semiconductors to which it gave 1 to 4 eV, HSE06 missed the measured gap by 0.3 eV on average, and was up to about 1 eV too narrow in ionic ones.", "Coordinates of k are in the reciprocal axes of the conventional cell.", "The remaining notes are on the crystal's structure and ground state.", "Without spin–orbit coupling, a narrow gap in r²SCAN+rVV10 of a compound of Sb, Te, Hg or Tl can be too wide as well as too narrow."], "caution": "Some of these results are doubtful; see the notes after them.", "values": {"refractive_index_at_long_wavelengths": 2.57, "electronic_permittivity": 6.59, "refractive_index_at_589_nm": 2.88, "refractive_index_at_589_nm_by_polarisation": {"nearly perpendicular to the ab plane": 2.56, "at 9° from a": 2.94, "along b": 3.12}, "birefringence_at_long_wavelengths": 0.416, "birefringence_at_589_nm": 0.553, "abbe_number": null, "onset_of_direct_absorption_at_1_per_μm_eV": 2.06, "onset_above_band_gap_eV": 0.69, "onset_of_direct_absorption_at_10_per_μm_eV": 2.68, "direct_absorption_at_589_nm_per_μm": 1.2, "efficiency_of_an_ideal_solar_cell_0.5_μm_thick_by_direct_absorption_percent": 14.8}, "structure": {"cell": {"a": 11.691, "b": 6.172, "c": 6.51, "beta": 122.78}, "sites": [["Si", "4b", 0, 0.2403, 0], ["Te", "2a", 0.1334, 0, 0.366], ["Te", "2a", 0.3617, 0, 0.0793], ["Te", "2a", 0.6263, 0, 0.8925], ["S", "2a", 0.894, 0, 0.717]], "relaxed_in": "r²SCAN+rVV10", "starting_structure": "a calculated one from the Open Quantum Materials Database"}, "ground_state": {"method": "r²SCAN+rVV10", "program": "dft", "energy_above_hull_meV_per_atom": 52, "magnetic_order": "none"}, "notes_on_the_results": {"notes": ["Every transition is moved up by 0.51 eV, which makes the least direct gap 1.48 eV, as in HSE06. The band gap in HSE06 is 1.38 eV, and without phonons nothing is absorbed between the two.", "The transition across r²SCAN+rVV10's least direct gap, at the zone-boundary point k = (1, 0, 0), is forbidden or nearly so: its Kane energy 2|p|²/m is under 0.01 eV. The first transition at that point whose mean Kane energy is 1 eV or more lies 2.10 eV higher.", "Direct absorption that is under 1 per μm, but can still matter in a thick piece, begins at the least direct gap of 1.48 eV.", "Some polarisation reaches 1 per μm at 1.96 eV, and at 2.15 eV all of them do, a spread of 0.19 eV. The first polarisation lies at 8° from a and the last nearly perpendicular to the ab plane, 72° apart.", "Up to 8 eV, the mean ε₂, smoothed, has peaks of 9.2 at 4.7 eV and 9.9 at 5.6 eV.", "Light of 589 nm lies above the direct gap, so the index there is the real part of a complex one, which we haven't tested and which can change fast with the wavelength. The mean index rises by 0.2918 from 656 to 486 nm, for an Abbe number of 6.5, which doesn't count, since the crystal absorbs at or near those wavelengths.", "Sunlight (AM1.5G) offers 33.8 mA/cm² above the band gap of 1.38 eV, of which a film 500 nm thick on a mirror, with no reflection at its front, absorbs 15.2 by direct transitions. With only the radiative loss of a perfect absorber with that gap, a film's efficiency would be 14.8%."]}, "run_times": {"this_property": ["HSE06 single point with band energies (6 atoms, 75 k-points, bands at 3 k-points): 82 s on 16 vCPUs (AMD EPYC).", "r²SCAN+rVV10 single point with independent-particle optics, 2 runs (6 atoms, 180 k-points): 31 s (1 k-point for the optics, 11 empty bands) and 11 min (35 empty bands) on 4 vCPUs (AMD EPYC).", "Together these used 66 vCPU-minutes."]}}